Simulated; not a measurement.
{"material": "amorphous Al₂Ti₂O₇ on Si", "family": "amorphous insulators on silicon, germanium and other cubic channels", "design": {"channel": "Si", "host": "Ti", "guest": "Al", "share": 0.5, "nitrogen": 0}, "what": "one cell of amorphous Al₂Ti₂O₇", "formula": "Al20Ti20O70", "method": "Quenched from the melt with the learned potential PET-MAD, which also gave the vibrations, and relaxed with its cell in r²SCAN (our DFT code). The gap with vibrations is from one snapshot, so its difference from the gap at rest is noisy. A gap is at Γ. It passes over one filled level for every 20 anions, and up to as many empty ones that are spread over fewer than ten atoms. The optical permittivity is from r²SCAN in VASP.", "check_against_measurements": {"summary": "This method failed its check, against internal photoemission from one group on 12 channels and photoemission from seven groups on silicon. Between channels, a change in the insulator's conduction edge over the channel's valence edge was 0.68 eV off (root mean square), where 0.5 was allowed and predicting no change gives 0.70. A change of insulator was 0.69 eV off for electrons, against 0.64, and 0.87 for holes, against 0.92. Without silica, both were about twice as far off as predicting no change. Against internal photoemission, the conduction edges of insulators other than silica lay 0.5 eV too low on silicon, on average, and 0.5 eV too high on germanium. Barriers for holes were 0.7 eV too high on average, and Al₂O₃'s and HfO₂'s on silicon 0.9 to 2.3 eV too high. Nine of the alloy channels weren't compared, SiGe among them. The channel's gap, which the barrier for electrons subtracts, is unchecked, as are the density, the permittivity and the bonds.", "properties": {}}, "caveats": ["By our own rule, a cell is partly crystallised if its cations' strongest Bragg peak is over half a perfect crystal's. Glassy ones have 0.15 to 0.4 of it, and some lie between.", "The hybrid's gaps of these glasses can miss those of real films by about 2 eV either way. Silica's is 9.9 eV against a measured 8.9 (Afanas'ev and Stesmans, 2000)."], "quench_ps": 13.8, "partly_crystallised": false, "density_g_cm3": 3.273, "optical_permittivity_zz": 3.772, "gap_ev": {"r2scan": 3.298, "hse06": 4.547, "dielectric_dependent_pbe0": 5.469, "dielectric_dependent_pbe0_with_vibrations": 5.379}, "cations": {"Al": {"anions_around": 4.6, "median_bond_angstrom": 1.811}, "Ti": {"anions_around": 5.45, "median_bond_angstrom": 1.952}}, "largest_force_left_ev_angstrom": 0.03, "structure_from_learned_potential": {"lattice_angstrom": [[11.04, 0.0, 0.0], [0.0, 11.04, 0.0], [0.0, 0.0, 11.04]], "sites_fractional": [["Al", 0.8919, 0.4502, 0.7667], ["O", 0.6565, 0.6707, 0.7945], ["O", 0.4826, 0.9947, 0.0103], ["Al", 0.4694, 0.3973, 0.1152], ["O", 0.5487, 0.2087, 0.143], ["O", 0.3114, 0.1913, 0.4124], ["O", 0.4389, 0.7282, 0.9109], ["Ti", 0.1983, 0.8097, 0.4109], ["O", 0.8487, 0.9902, 0.4108], ["O", 0.2486, 0.5954, 0.2345], ["O", 0.7533, 0.0633, 0.7526], ["O", 0.7305, 0.8901, 0.1906], ["O", 0.1327, 0.8684, 0.8134], ["O", 0.9109, 0.0591, 0.1734], ["Ti", 0.9492, 0.2317, 0.6345], ["Al", 0.5763, 0.5021, 0.384], ["Ti", 0.585, 0.0722, 0.7009], ["O", 0.8493, 0.2884, 0.7619], ["Al", 0.9076, 0.5394, 0.2689], ["Ti", 0.0308, 0.729, 0.7809], ["O", 0.9362, 0.0236, 0.9098], ["Al", 0.1736, 0.4895, 0.8855], ["Al", 0.8339, 0.4288, 0.5194], ["O", 0.6128, 0.8921, 0.7251], ["Ti", 0.3935, 0.6652, 0.2766], ["O", 0.5614, 0.4057, 0.2569], ["O", 0.6094, 0.1927, 0.5933], ["O", 0.3427, 0.3309, 0.2027], ["O", 0.5883, 0.6519, 0.3152], ["Ti", 0.7613, 0.6644, 0.9203], ["Ti", 0.5717, 0.1337, 0.9982], ["O", 0.205, 0.9113, 0.5381], ["O", 0.2699, 0.8254, 0.2533], ["O", 0.7337, 0.189, 0.2994], ["Al", 0.7702, 0.9058, 0.7722], ["Al", 0.2778, 0.7871, 0.8797], ["O", 0.2218, 0.0641, 0.7279], ["Ti", 0.2018, 0.4432, 0.2115], ["O", 0.2546, 0.8555, 0.0286], ["O", 0.5415, 0.4921, 0.5433], ["O", 0.4353, 0.5557, 0.1117], ["Ti", 0.0429, 0.003, 0.7615], ["Al", 0.3121, 0.9574, 0.6467], ["O", 0.3609, 0.8508, 0.751], ["O", 0.935, 0.5067, 0.4234], ["Al", 0.0056, 0.0097, 0.4408], ["Al", 0.6795, 0.2435, 0.4494], ["Ti", 0.7833, 0.0284, 0.273], ["Ti", 0.4317, 0.3157, 0.81], ["O", 0.6643, 0.6735, 0.0589], ["Al", 0.1677, 0.2524, 0.4204], ["O", 0.4931, 0.1447, 0.8193], ["O", 0.0707, 0.9005, 0.3356], ["Ti", 0.0844, 0.5387, 0.5208], ["Ti", 0.8317, 0.1733, 0.8941], ["Al", 0.0476, 0.1392, 0.2022], ["O", 0.4784, 0.7849, 0.1629], ["Ti", 0.8553, 0.9375, 0.0372], ["O", 0.8326, 0.6703, 0.2509], ["O", 0.0251, 0.6285, 0.6559], ["O", 0.1511, 0.0375, 0.1391], ["O", 0.9836, 0.8448, 0.0814], ["O", 0.1809, 0.4396, 0.0349], ["O", 0.5266, 0.2138, 0.3958], ["O", 0.4104, 0.5255, 0.3761], ["O", 0.3965, 0.0454, 0.2324], ["O", 0.0185, 0.4466, 0.8752], ["O", 0.5543, 0.4339, 0.7909], ["O", 0.7688, 0.8454, 0.923], ["O", 0.7672, 0.4999, 0.6507], ["O", 0.4791, 0.6545, 0.6647], ["O", 0.0611, 0.1439, 0.3637], ["Ti", 0.3874, 0.5866, 0.5343], ["O", 0.4356, 0.3176, 0.9683], ["O", 0.8968, 0.2698, 0.0022], ["Ti", 0.1287, 0.8823, 0.1562], ["Ti", 0.0029, 0.3963, 0.0573], ["O", 0.974, 0.4096, 0.6242], ["O", 0.7104, 0.4055, 0.4125], ["O", 0.7297, 0.0707, 0.0161], ["O", 0.1236, 0.2549, 0.5749], ["O", 0.925, 0.675, 0.8883], ["O", 0.0466, 0.1809, 0.7837], ["O", 0.7863, 0.494, 0.8891], ["O", 0.8393, 0.4137, 0.1864], ["O", 0.6737, 0.243, 0.8988], ["O", 0.2441, 0.5224, 0.5802], ["O", 0.3637, 0.2541, 0.6511], ["Al", 0.6631, 0.3982, 0.9077], ["Al", 0.6948, 0.7279, 0.2174], ["O", 0.0762, 0.2853, 0.1573], ["O", 0.8336, 0.2553, 0.518], ["O", 0.3567, 0.7298, 0.4424], ["O", 0.0341, 0.5177, 0.175], ["Al", 0.5031, 0.6774, 0.0436], ["O", 0.6284, 0.4132, 0.0576], ["Al", 0.4168, 0.2, 0.2755], ["Al", 0.4337, 0.1793, 0.5227], ["Ti", 0.6966, 0.3346, 0.1997], ["Al", 0.6108, 0.5469, 0.6799], ["O", 0.1886, 0.6486, 0.8542], ["O", 0.1526, 0.4024, 0.3719], ["O", 0.4432, 0.031, 0.5917], ["O", 0.1093, 0.674, 0.4371], ["Al", 0.507, 0.7732, 0.7679], ["O", 0.9224, 0.8659, 0.7273], ["O", 0.2589, 0.368, 0.8111], ["Ti", 0.203, 0.2308, 0.7148], ["Ti", 0.3884, 0.9265, 0.1282], ["O", 0.9937, 0.0566, 0.5984]]}, "structure_after_r2scan": {"lattice_angstrom": [[10.852, -0.17, 0.122], [-0.17, 10.992, 0.103], [0.122, 0.103, 11.136]], "sites_fractional": [["Al", 0.907, 0.4746, 0.7528], ["O", 0.6573, 0.6731, 0.7964], ["O", 0.4837, 0.9968, 0.0119], ["Al", 0.4729, 0.3787, 0.0985], ["O", 0.5478, 0.211, 0.149], ["O", 0.3089, 0.18, 0.4119], ["O", 0.4388, 0.7438, 0.9204], ["Ti", 0.1855, 0.8099, 0.4274], ["O", 0.8308, 0.9945, 0.4101], ["O", 0.282, 0.5926, 0.2157], ["O", 0.7627, 0.064, 0.7469], ["O", 0.7218, 0.8906, 0.1892], ["O", 0.1343, 0.8746, 0.8267], ["O", 0.9047, 0.066, 0.1742], ["Ti", 0.946, 0.236, 0.631], ["Al", 0.5677, 0.5022, 0.3836], ["Ti", 0.5906, 0.0676, 0.6928], ["O", 0.8558, 0.3036, 0.7566], ["Al", 0.9126, 0.5425, 0.2578], ["Ti", 0.0281, 0.7254, 0.8108], ["O", 0.9389, 0.0236, 0.9109], ["Al", 0.1868, 0.4912, 0.8799], ["Al", 0.8298, 0.4349, 0.5121], ["O", 0.6158, 0.8908, 0.7192], ["Ti", 0.3932, 0.6806, 0.3033], ["O", 0.5607, 0.4285, 0.24], ["O", 0.6116, 0.1916, 0.5847], ["O", 0.3427, 0.3217, 0.1995], ["O", 0.5799, 0.6596, 0.3217], ["Ti", 0.7592, 0.6659, 0.928], ["Ti", 0.57, 0.1402, 0.9975], ["O", 0.1962, 0.9013, 0.5584], ["O", 0.2639, 0.8216, 0.2717], ["O", 0.7345, 0.1963, 0.2954], ["Al", 0.7703, 0.9049, 0.7731], ["Al", 0.2787, 0.7967, 0.8887], ["O", 0.2214, 0.0694, 0.7261], ["Ti", 0.2136, 0.4456, 0.1923], ["O", 0.2513, 0.8573, 0.0412], ["O", 0.5418, 0.5018, 0.545], ["O", 0.4307, 0.5175, 0.0397], ["Ti", 0.0413, 0.9987, 0.7616], ["Al", 0.3109, 0.9572, 0.6521], ["O", 0.3637, 0.8551, 0.7561], ["O", 0.9365, 0.5007, 0.4081], ["Al", 0.9891, 0.0146, 0.4433], ["Al", 0.6809, 0.2469, 0.4427], ["Ti", 0.7721, 0.0326, 0.2704], ["Ti", 0.4395, 0.3033, 0.8045], ["O", 0.6561, 0.6656, 0.0638], ["Al", 0.169, 0.2479, 0.4187], ["O", 0.4947, 0.1331, 0.8067], ["O", 0.0613, 0.9013, 0.353], ["Ti", 0.0966, 0.5044, 0.4935], ["Ti", 0.8417, 0.1756, 0.8851], ["Al", 0.0446, 0.1442, 0.2036], ["O", 0.4682, 0.7691, 0.1614], ["Ti", 0.8481, 0.9424, 0.0376], ["O", 0.8288, 0.6679, 0.2468], ["O", 0.9839, 0.6203, 0.7048], ["O", 0.1536, 0.0421, 0.1547], ["O", 0.9788, 0.8579, 0.0985], ["O", 0.188, 0.4376, 0.0282], ["O", 0.5243, 0.2259, 0.392], ["O", 0.4009, 0.5285, 0.39], ["O", 0.4053, 0.0333, 0.2393], ["O", 0.0282, 0.449, 0.8733], ["O", 0.5609, 0.4268, 0.789], ["O", 0.7597, 0.8491, 0.9252], ["O", 0.767, 0.5044, 0.6414], ["O", 0.4718, 0.6485, 0.6803], ["O", 0.0525, 0.1486, 0.3636], ["Ti", 0.3834, 0.5865, 0.5492], ["O", 0.4438, 0.2781, 0.9644], ["O", 0.9008, 0.2726, 0.9956], ["Ti", 0.1248, 0.8856, 0.1696], ["Ti", 0.0037, 0.4002, 0.0522], ["O", 0.9804, 0.4167, 0.6084], ["O", 0.7044, 0.4101, 0.4056], ["O", 0.7315, 0.0749, 0.0169], ["O", 0.1262, 0.2585, 0.5723], ["O", 0.9272, 0.6891, 0.9357], ["O", 0.0384, 0.1816, 0.7797], ["O", 0.7952, 0.5038, 0.8784], ["O", 0.8459, 0.4196, 0.1715], ["O", 0.6789, 0.2361, 0.8835], ["O", 0.2366, 0.5135, 0.5923], ["O", 0.3679, 0.2565, 0.6467], ["Al", 0.6798, 0.3925, 0.8943], ["Al", 0.6912, 0.7271, 0.2154], ["O", 0.0755, 0.2913, 0.1573], ["O", 0.8334, 0.2627, 0.5129], ["O", 0.354, 0.7339, 0.4618], ["O", 0.0482, 0.5248, 0.1715], ["Al", 0.4906, 0.661, 0.0412], ["O", 0.6415, 0.3938, 0.045], ["Al", 0.4172, 0.192, 0.2743], ["Al", 0.4344, 0.1782, 0.5205], ["Ti", 0.6948, 0.3431, 0.196], ["Al", 0.6132, 0.5508, 0.6816], ["O", 0.1931, 0.6536, 0.8605], ["O", 0.1606, 0.4023, 0.3714], ["O", 0.4429, 0.0285, 0.5853], ["O", 0.1093, 0.6623, 0.4471], ["Al", 0.5074, 0.7727, 0.7739], ["O", 0.9245, 0.8635, 0.7363], ["O", 0.2703, 0.3643, 0.8129], ["Ti", 0.2017, 0.2342, 0.7144], ["Ti", 0.3922, 0.9199, 0.1306], ["O", 0.987, 0.0595, 0.5968]]}, "run_times": ["r²SCAN and HSE06 on the channel's crystal in our DFT code (8 atoms): 26 s on 16 vCPUs (Intel Xeon).", "melt, quench and vibrations of the glass with PET-MAD, 6 runs (110 atoms): 818 to 1,363 s each on 4 vCPUs (Intel Xeon).", "r²SCAN relaxation of the glass in our DFT code, 6 runs (110 atoms): 114 to 442 s each on 16 vCPUs (AMD EPYC, Intel Xeon).", "levels of the glass in our DFT code, once with HSE06 and twice with dielectric-dependent PBE0, 6 runs (110 atoms): 258 to 387 s each on 16 vCPUs (AMD EPYC, Intel Xeon).", "melt and quench of the insulator on the channel with PET-MAD, 10 runs (225 atoms): 564 to 2,998 s each on 16 vCPUs (AMD EPYC, Intel Xeon).", "r²SCAN relaxation of the stack in our DFT code, 10 runs (225 atoms): 128 to 226 s each on 16 vCPUs (AMD EPYC, Intel Xeon)."]}